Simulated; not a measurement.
{"formula": "Cs3PrAc2Se6", "space_group": "C2/m", "property": "refractive index and optical absorption", "method": {"name": "r²SCAN+rVV10 by independent particles, moved to HSE06's gap, without excitons, local fields, phonons or spin–orbit coupling", "program": "our DFT code", "known_error": "We have no test with 4f electrons held in the core, and in our tests on 54 other crystals with direct gaps over 1.2 eV, it missed the refractive index measured below the gap by 3% on average."}, "notes": ["The 4f electrons of Pr are held in the core, so every transition from or to them is missing, and the real crystal can absorb light below these onsets.", "The onsets share the error of HSE06's gap. In our tests on six semiconductors with 4f electrons in the core, HSE06's gap was narrower than the measured one, mostly an edge of absorption, by 0.35 eV on average and by up to 0.6.", "Coordinates of k are in the reciprocal axes of the conventional cell.", "The remaining notes are on the crystal's structure and ground state.", "Pr is calculated as trivalent, with its 4f electrons held in the core, so their moment and levels are left out. Its PAW file is pslibrary's, regenerated with an added f projector that was set by agreement with VASP.", "The gap in r²SCAN+rVV10 is usually too narrow, but the 4f levels that are left out, above all Pr's and Tb's, can really lie inside a wide gap, and make the real one narrower still.", "With spin–orbit coupling a gap in r²SCAN+rVV10 is usually too narrow, so it needn't be nearer the real one than the gap without.", "The ground state's values with spin–orbit coupling are our DFT code's without it, plus the changes that VASP finds in r²SCAN, since our DFT code can't add it with our PAW files that hold 4f electrons in the core."], "caution": "Some of these results are doubtful; see the notes after them.", "values": {"refractive_index_at_long_wavelengths": 2.2, "electronic_permittivity": 4.83, "refractive_index_at_589_nm": 2.32, "refractive_index_at_589_nm_by_polarisation": {"perpendicular to the ab plane": 2.25, "along b": 2.36, "along a": 2.36}, "birefringence_at_long_wavelengths": 0.078, "birefringence_at_589_nm": 0.105, "abbe_number": 12, "onset_of_direct_absorption_at_1_per_μm_eV": 3.24, "onset_above_band_gap_eV": 0.26, "onset_of_direct_absorption_at_10_per_μm_eV": 3.42, "direct_absorption_at_589_nm_per_μm": 0, "efficiency_of_an_ideal_solar_cell_0.5_μm_thick_by_direct_absorption_percent": 2.4}, "structure": {"cell": {"a": 7.841, "b": 13.58, "c": 8.748, "beta": 107.39}, "sites": [["Cs", "2a", 0, 0, 0], ["Cs", "4g", 0, 0.332, 0], ["Pr", "2d", 0, 0.5, 0.5], ["Ac", "4h", 0, 0.1665, 0.5], ["Se", "4i", 0.2422, 0, 0.6975], ["Se", "8j", 0.2275, 0.3381, 0.6968]], "relaxed_in": "r²SCAN+rVV10", "starting_structure": "a calculated one from the Alexandria database"}, "ground_state": {"method": "r²SCAN+rVV10", "program": "our DFT code", "energy_above_hull_meV_per_atom": 4, "magnetic_order_without_4f_moments": "none"}, "notes_on_the_results": {"notes": ["Every transition is moved up by 0.51 eV, which makes the least direct gap 3.17 eV, as in HSE06. The band gap in HSE06 is 2.99 eV, and without phonons nothing is absorbed between the two.", "The transition across r²SCAN+rVV10's least direct gap, at a point near k = (0.5, 0.37, −0.5), is forbidden or nearly so: its Kane energy 2|p|²/m is under 0.01 eV. The first transition at that point whose mean Kane energy is 1 eV or more lies 0.12 eV higher.", "The polarisations' onsets lie close together: their spread, from where one reaches 1 per μm to where all do, is 0.02 eV.", "Up to 10 eV, the mean ε₂, smoothed by 0.1 eV, has peaks of 5.1 at 4.2 eV and 7.5 at 7.0 eV.", "Sunlight (AM1.5G) offers 1.9 mA/cm² above the band gap of 2.99 eV, of which a film 500 nm thick on a mirror, with no reflection at its front, absorbs 1.0 by direct transitions. With only the radiative loss of a perfect absorber with that gap, a film's efficiency would be 2.4%.", "Spin–orbit coupling, which is left out, narrows the least direct gap by an estimated 0.14 eV, and may move the onsets by as much.", "The remaining notes are on the crystal's structure and ground state.", "The ground state's band edges weren't searched for again with spin–orbit coupling, so its gap with that may be too wide."]}, "run_times": {"this_property": ["Our DFT code, HSE06 single point with band energies (12 atoms, 3×3×3 k-mesh, bands at 7 k-points): 7.3 min on 32 vCPUs (Intel Xeon).", "Our DFT code, r²SCAN+rVV10 single point with independent-particle optics, 2 runs (12 atoms, 36 k-points): 2.3 min (1 k-point for the optics, 59 empty bands) and 58 min (105 empty bands, k·p interpolation between the k-points) on 4 vCPUs (Intel Xeon).", "Together these used 7.9 vCPU-hours."]}}